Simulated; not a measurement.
{"formula": "Ca2AcRuO6", "space_group": "Pc", "property": "relaxed structure and formation energy", "method": {"name": "r²SCAN", "program": "dft", "known_error": "On oxides and halides in our tests, it missed measured formation enthalpies by 0.07 eV per atom and volumes by 1% on average."}, "notes": ["A learned potential took the relaxation's first steps, and DFT finished it. No distortion of lower symmetry was looked for, except any that an order of spins or orbitals brings, so the crystal may be unstable against one.", "The values with spin–orbit coupling rest on a further run, with no atom moved and the spins started along c. All the others leave it out.", "The hull is built from a list of measured and predicted phases of these elements, in the same method. Most of those were relaxed by a learned potential and then loosely by DFT, which in a few left the potential's cell as it was.", "In our tests the cohesive energies of 22 transition metals missed by 0.4 eV per atom on average, and a compound carries its elements' errors in proportion.", "A label such as Ca1 counts that element's sites, in the structure's order.", "The formation energy is relative to fcc Ca, fcc Ac, hcp Ru and O₂ molecules.", "Our list of phases has no other structure of this formula, so none was compared.", "Actinium has no stable isotope, so this crystal is radioactive.", "Its gap is called direct or indirect in the zone of the magnetic cell, which is twice as large as the crystal's primitive cell and folds its bands.", "The magnetic orders were compared without spin–orbit coupling, which is strong on Ru, and can change which is lowest.", "r²SCAN can choose the wrong magnetic order, or give one to a crystal that really has none."], "caution": "Some of these results are doubtful; see the notes after them.", "structure": {"cell": {"a": 5.692, "b": 5.867, "c": 9.891, "beta": 124.69}, "sites": [["Ca", "2a", 0, 0.192, 0], ["Ca", "2a", 0.2665, 0.2499, 0.7494], ["Ac", "2a", 0.525, 0.2943, 0.4972], ["Ru", "2a", 0.7643, 0.248, 0.2464], ["O", "2a", 0.0815, 0.2071, 0.4773], ["O", "2a", 0.428, 0.28, 0.0194], ["O", "2a", 0.5398, 0.055, 0.2931], ["O", "2a", 0.6487, 0.4718, 0.8057], ["O", "2a", 0.8997, 0.0196, 0.6914], ["O", "2a", 0.9948, 0.4308, 0.1967]], "relaxed_in": "r²SCAN", "before_relaxation": {"source": "a guess, made by putting other elements into another crystal's structure, and relaxing or resizing it with learned potentials", "space_group": "Pc", "cell": {"a": 5.635, "b": 5.879, "c": 9.854, "beta": 124.67}, "sites": [["Ca", "2a", 0, 0.1909, 0], ["Ca", "2a", 0.2621, 0.2482, 0.7481], ["Ac", "2a", 0.5212, 0.3001, 0.4947], ["Ru", "2a", 0.759, 0.2491, 0.2446], ["O", "2a", 0.081, 0.2061, 0.476], ["O", "2a", 0.4215, 0.286, 0.0161], ["O", "2a", 0.523, 0.065, 0.2892], ["O", "2a", 0.6474, 0.4695, 0.8043], ["O", "2a", 0.8836, 0.0234, 0.6873], ["O", "2a", 0.9941, 0.4293, 0.1958]]}}, "values": {"formation_energy_eV_per_atom": -2.711, "energy_above_hull_meV_per_atom": 0, "cohesive_energy_eV_per_atom": 5.81, "band_gap_eV": 1.57, "gap_is_direct": false, "least_direct_gap_eV": 1.6, "density_g_per_cm3": 6.17, "volume_Å3_per_atom": 13.58, "magnetic_order": "antiferromagnetic", "kind_of_order_is_decided_in_this_method": true, "net_moment_μB_per_formula_unit": 0.0, "formation_energy_with_spin_orbit_eV_per_atom": -2.71, "band_gap_with_spin_orbit_eV": 1.53, "dimensions_of_bonding": 3, "is_polar": true, "nearest_neighbours_Å": {"Ru–O": 1.95, "Ca–O": 2.24, "Ac–O": 2.47}, "neighbours": {"Ca1": "8 O at 2.39 to 2.95 Å [1 more O at 3.41 Å]", "Ca2": "6 O at 2.24 to 2.31 Å [CaO₆ octahedron, angles 84 to 95°]", "Ac": "8 O at 2.47 to 2.91 Å [1 more O at 3.32 Å]", "Ru": "6 O (1 at 1.95, 4 at 1.96 and 1 at 1.98 Å) [RuO₆ octahedron, angles 87 to 93°]", "O1 and O2": "1 Ru at 1.96 Å, 2 Ca at 2.28 to 2.42 Å and 1 Ac at 2.47 to 2.59 Å", "O3": "1 Ru at 1.95 Å, 3 Ca (1 at 2.24, 1 at 2.65 and 1 at 2.89 Å) and 1 Ac at 2.50 Å", "O4 and O6": "1 Ru at 1.96 to 1.98 Å, 2 Ca at 2.29 to 2.45 Å and 2 Ac at 2.74 to 2.91 Å", "O5": "1 Ru at 1.96 Å, 3 Ca (1 at 2.27, 1 at 2.58 and 1 at 2.95 Å) and 1 Ac at 2.48 Å"}, "shortest_distances_of_other_pairs_Å": {"Ca–Ca": 3.29, "Ca–Ru": 3.31, "Ca–Ac": 3.35, "Ac–Ru": 3.36}, "lowest_mixture_of_other_formulas": [{"formula": "Ca4Ru2O9", "space_group": "P2_1/c", "share_of_atoms": 0.5, "formation_energy_eV_per_atom": -2.36, "structure_is_by_analogy": true}, {"formula": "Ac3RuO7", "space_group": "Cmcm", "share_of_atoms": 0.367, "formation_energy_eV_per_atom": -2.918, "structure_is_by_analogy": true}, {"formula": "CaO", "space_group": "Fm-3m", "share_of_atoms": 0.133, "formation_energy_eV_per_atom": -3.219, "structure_is_from": "the Materials Project"}], "energy_above_that_mixture_meV_per_atom": -32}, "notes_on_the_results": {"notes": ["Through its 8 O, Ca1 shares faces with 1 Ca and 1 Ru, edges with 2 Ca, 4 Ac and 2 Ru, and corners with 5 Ca, 2 Ac and 1 Ru. Through its 6 O, Ca2 shares faces with 1 Ca and 1 Ac, edges with 2 Ca and 2 Ac, and corners with 1 Ca (Ca–O–Ca 110°), 1 Ac and 6 Ru. Through its 8 O, Ac shares faces with 1 Ca and 1 Ru, edges with 6 Ca and 2 Ru, and corners with 3 Ca, 4 Ac and 1 Ru. Through its 6 O, Ru shares faces with 1 Ca and 1 Ac, edges with 2 Ca and 2 Ac, and corners with 7 Ca and 1 Ac.", "The relaxed crystal is itself among the listed phases, one built by analogy with a form of Ca₂LaRuO₆.", "Without a U, the gap in r²SCAN of a compound with moments on an open d shell can be several times too narrow."]}, "run_times": {"relaxation_and_ground_state": ["The learned potential PET-MAD, first guess at the structure, which DFT may not use (20 atoms): 13 s on 4 vCPUs (AMD EPYC).", "r²SCAN single point, 5 runs (20 atoms): from 15 s (36 k-points, light settings) to 90 s (36 k-points, spin-polarised, light settings) on 4 vCPUs, summing to 3.5 min.", "r²SCAN single point, 14 runs (spin-polarised): from 15 s (40 atoms, 16 k-points, light settings) to 2.3 min (20 atoms, 150 k-points) on 16 vCPUs, summing to 12 min.", "r²SCAN relaxation (20 atoms, 36 k-points, spin-polarised, 7 steps): 62 s on 16 vCPUs (AMD EPYC).", "r²SCAN single point with band energies, 4 runs (40 atoms, spin-polarised): from 41 s (18 k-points, bands at 12 k-points) to 5.3 min (75 k-points, bands at 56 k-points) on 16 vCPUs, summing to 12 min.", "r²SCAN+SOC single point with band energies (40 atoms, 18 k-points, bands at 12 k-points): 9.2 min on 16 vCPUs (Intel Xeon).", "Together these used 9.4 vCPU-hours."]}}